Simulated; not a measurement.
{"formula": "Tl2CeP2S7", "space_group": "P2_1/c", "property": "the gap and the moments in a hybrid functional", "method": {"name": "a hybrid functional, starting from the crystal as relaxed in r²SCAN+rVV10", "program": "dft", "settings": {"hybrid": "r2SCAN0"}, "run_in": "r²SCAN0", "as_run": ["The DFT code calculated the crystal as relaxed in r²SCAN+rVV10, with no atom moved and in its magnetic order, in r²SCAN0, which has 25% exact exchange at every range, with the rest of exchange and correlation from r²SCAN."], "in_general": "Bands and any moments are made self-consistent in the hybrid from the ground state's magnetic order, with atoms held and without spin–orbit coupling. The less a crystal screens, the more exact exchange it needs. In our tests against 125 nonmagnetic solids' measured gaps, HSE06 was mostly nearer where PBE0 gave under 5 eV, which averaged 0.5 too wide. PBE0 was nearer above. Beyond 6.5 eV both fell short. The DFT code gives the levels and the moments, and our own scripts find the band edges among them.", "caveats": ["Spin–orbit coupling, which is left out, may narrow this gap. In our tests on 202 insulators with thallium, pooled over methods from PBE and r²SCAN to hybrids and G₀W₀, it took 0.15 eV off the gap in the median, and up to 1.0."]}, "notes": ["The DFT code calculated the crystal as relaxed in r²SCAN+rVV10, with no atom moved and in its magnetic order, in r²SCAN0, which has 25% exact exchange at every range, with the rest of exchange and correlation from r²SCAN."], "values": {"band_gap_by_r²SCAN0_in_eV": 4.05}, "structure": {"cell": {"a": 9.219, "b": 6.714, "c": 20.46, "beta": 107.95}, "sites": [["Tl", "4e", 0.1782, 0.0152, 0.3145], ["Tl", "4e", 0.2465, 0.5153, 0.4907], ["Ce", "4e", 0.3373, 0.0277, 0.6514], ["P", "4e", 0.034, 0.0074, 0.453], ["P", "4e", 0.4312, 0.5121, 0.334], ["S", "4e", 0.0494, 0.2445, 0.6005], ["S", "4e", 0.0734, 0.7484, 0.0997], ["S", "4e", 0.2178, 0.0003, 0.7661], ["S", "4e", 0.2622, 0.0229, 0.4885], ["S", "4e", 0.4111, 0.0577, 0.2175], ["S", "4e", 0.4486, 0.7458, 0.3994], ["S", "4e", 0.4758, 0.2376, 0.8935]], "relaxed_in": "r²SCAN+rVV10", "starting_structure": "a measured one from the Crystallography Open Database"}, "notes_on_the_results": {"notes": ["Band gap (r²SCAN0): 4.05 eV, indirect, from the zone-boundary point k = (0.5, 0, −0.5) to Γ. Both edges belong to the majority spin. The least direct gap within one spin is 4.06 eV, at Γ. Spin–orbit coupling, which is left out, may narrow this gap. In our tests on 202 insulators with thallium, pooled over methods from PBE and r²SCAN to hybrids and G₀W₀, it took 0.15 eV off the gap in the median, and up to 1.0. r²SCAN+rVV10's own gap is 0.92 eV, from a point near k = (0.17, 0.33, 0) to the zone-boundary point k = (0.5, 0, 0), and its least direct gap within one spin is 0.94 eV. Here k is in the reciprocal axes of the conventional cell.", "Moments in r²SCAN0: Ce 0.99 (0.99 before) μB, with a net moment of 1.00 μB per formula unit."]}, "run_times": {"this_calculation": ["r²SCAN0 single point (48 atoms, 4 k-points, spin-polarised): 33 min on 32 vCPUs (AMD EPYC).", "r²SCAN0 single point with band energies (48 atoms, 4 k-points, bands at 7 k-points, spin-polarised): 39 min on 32 vCPUs (Intel Xeon).", "Together these used 39 vCPU-hours."]}}